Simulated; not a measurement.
{"material": "amorphous Hf₂Si₂O₅N₂", "defect": "Pt in place of Si", "method": "These results are calculated by density functional theory, in the hybrid HSE06 unless a key names another functional. The film is modelled by 6 periodic cells, with no surface, which were chosen from 12 for a low energy, a wide gap and few dangling bonds. First the learned potential PET-MAD-S 1.6 quenched them from the melt at about 70 K/ps, with springs to keep hot anions from pairing. r²SCAN then aged each by keeping whichever of over 100 local disturbances lowered it, and r²SCAN+rVV10 relaxed it to zero stress. Plain r²SCAN then relaxed its atoms once more. Each site is a random Si atom of a cell. The film only relaxes about the defect, and isn't melted or annealed with it, so an impurity that was there during growth may be bonded otherwise. Our plane-wave PAW DFT code relaxed each charge at fixed volume and spin, first in r²SCAN (500 eV) from distorted starts and from the neighbouring charges' structures, and then in HSE06 (450 eV) from the best of those, at Γ. Spin–orbit coupling and zero-point motion are left out. Charged cells have Kumagai and Oba's correction, and vertical levels that of Gake et al., both in our own code, with the film's dielectric constants from perturbation theory in r²SCAN, at Γ in one to three of its cells.", "known_error": "In our tests, mostly on vacancies, H and main-group guests in oxides and nitrides, a site's thermodynamic level in HSE06 moved by 0.05 eV in VASP at the same structures (root mean square), by 0.2 in a cell four times as large, and by 0.2 with 60% more starts, which moved a mean of six sites by 0.1. Most hardly moved, and a few by 1 eV or more. Those starts moved HSE06's vertical levels by 0.4 eV, and formation energies in both HSE06 and r²SCAN by 0.2, apart from two sites in Si₃N₄. Where we compared them, HSE06's gaps of such cells lay from about 1.5 eV under measured ones (SiO₂ and AlN) to about 1 over (Nb₂O₅), so whether a level near an edge is in a real film's gap isn't settled.", "check_against_measurements": "We found no measured level of an identified defect in an amorphous nitride. In HSE06, eleven vertical levels in amorphous oxides were 0.9 eV from measured absorption, photoemission and detrapping energies (root mean square), which misses our bar of 0.6, though an absorption also has the attraction that these leave out. The error in a change was 1.2 eV, against 2.1 for predicting none. HSE06's thermodynamic levels in two silicate glasses failed against redox potentials in melts: under 80% of pairs were in order, and changes were worse than predicting none. A melt compensates each charge and these cells don't, and the errors follow the defect's charge, by about 1 eV for each unit.", "definitions": "A level is the Fermi level at which two relaxed charges are equal in energy, whatever barrier lies between them. A vertical level keeps the atoms of its first charge, and has no attraction between electron and hole. Each method's edges are its own highest filled and lowest empty levels of the same cell with nothing added. They can be tail states, and they and the film's own traps can lie on the miscoordinated atoms that a fast quench leaves. U is the level at which a charge gains an electron less that at which it loses one. It is given only at sites where every carrier is on or beside the defect, and the spin on the Pt changes in both steps with no bond between anions made or broken, so its mean needn't be the difference of the mean levels. A carrier counts as spread if under about half of it lies in a sphere of 15 atoms' volume. So small a cell can't hold a shallow, hydrogen-like state. A state with no unpaired electron is spin-restricted. Each method has its own state of each charge, which is the lowest that it found, except that one with a spread carrier has to be 0.7 eV lower to count, and one with a carrier trapped elsewhere 0.5 eV. Charges that weren't tried can be lower, as the film itself can trap further carriers. A bond is any contact within 0.45 Å of the covalent radii's sum that no third atom bridges at over 80°. Formation energies have the Fermi level at the method's own valence edge, and exchange atoms with fcc Pt and Si. They leave out what the glass itself gained, where undoing the defect shows a gain. If the Pt held all the change, its formal valence would be the charge plus 4. An atom's spin or share is that in its Voronoi cell.", "charges_tried": ["+1", "0", "−1", "−2", "−3"], "charges_left_out_as_too_large_for_the_cell": ["−4"], "site": "4 of 6", "place_angstrom": [4.78, 0.11, 7.95], "bonds_of_the_Si_that_was_there_in_r2scan": "O at 1.58, O at 1.62, O at 1.65, O at 1.68 Å", "the_host_cells_atoms_by_number_of_bonds_in_r2scan": {"Hf": {"5": 7, "6": 10, "7": 2, "9": 1}, "N": {"3": 12, "4": 8}, "O": {"2": 21, "3": 29}, "Si": {"4": 19, "5": 1}}, "structure_before_relaxing_made_from_the_r2scan_host": {"lattice_angstrom": [[10.876, -0.064, -0.208], [-0.064, 11.077, -0.252], [-0.207, -0.256, 11.695]], "positions_angstrom": {"Hf1": [4.78, 10.76, 4.33], "Hf2": [4.6, 4.97, 7.13], "Hf3": [8.33, 6.34, 6.22], "Hf4": [5.16, 3.08, 9.85], "Hf5": [0.09, 10.51, 6.63], "Hf6": [8.18, 7.62, 2.85], "Hf7": [7.34, 10.61, 2.22], "Hf8": [6.65, -0.38, 10.93], "Hf9": [1.3, 1.28, 0.93], "Hf10": [2.22, 3.99, 10.44], "Hf11": [4.92, 8.63, 1.07], "Hf12": [3.78, 6.69, 9.64], "Hf13": [10.32, 2.46, 8.62], "Hf14": [0.69, 7.73, 10.58], "Hf15": [10.52, 0.1, 3.29], "Hf16": [7.01, 2.77, 0.82], "Hf17": [1.5, 6.82, 6.31], "Hf18": [8.03, 11.08, 7.68], "Hf19": [4.77, 5.28, 1.6], "Hf20": [4.99, 7.99, 6.64], "N21": [1.23, 8.74, 6.93], "N22": [5.94, 4.15, 11.49], "N23": [5.22, 6.91, -0.14], "N24": [10.38, 5.94, 6.03], "N25": [1.42, 2.44, 9.31], "N26": [2.34, 0.2, 10.92], "N27": [2.92, 3.88, 3.04], "N28": [2.6, 6.42, 4.58], "N29": [2.5, 8.68, 9.62], "N30": [9.64, 3.83, 10.02], "N31": [3.97, 4.68, 9.17], "N32": [8.99, 10.16, 6.06], "N33": [3.35, 6.75, 7.4], "N34": [7.63, 6.15, 10.36], "N35": [4.21, 8.77, 4.86], "N36": [0.73, 7.76, 0.91], "N37": [2.93, 9.2, 0.6], "N38": [7.1, 5.98, 1.68], "N39": [9.95, 5.52, 0.33], "N40": [0.99, 3.45, 0.55], "O41": [4.41, 1.54, 3.95], "O42": [8.0, 5.79, 4.16], "O43": [3.06, 1.56, 1.74], "O44": [8.05, 7.36, 7.91], "O45": [10.43, 0.84, 11.08], "O46": [8.97, 2.98, 0.71], "O47": [1.92, 6.05, 10.22], "O48": [5.91, 6.26, 6.28], "O49": [10.16, 6.56, 9.58], "O50": [6.83, 10.48, 4.31], "O51": [2.95, 5.06, 0.72], "O52": [0.26, 1.72, 2.59], "O53": [1.83, -0.13, 8.32], "O54": [3.73, 4.13, 5.65], "O55": [3.91, 1.2, 8.81], "O56": [4.19, 7.27, 2.45], "O57": [6.6, 0.81, 1.16], "O58": [8.64, 1.17, 3.49], "O59": [5.48, 5.11, 3.51], "O60": [5.2, 10.19, 2.43], "O61": [0.64, 0.15, 5.17], "O62": [4.99, 0.52, 6.43], "O63": [2.11, 8.69, 3.16], "O64": [3.95, 9.69, 7.68], "O65": [9.67, 3.47, 4.57], "O66": [7.55, 3.47, 2.97], "O67": [4.72, 9.78, 11.01], "O68": [9.97, 7.06, 2.67], "O69": [0.77, 10.41, 1.72], "O70": [10.16, 0.51, 8.09], "O71": [6.14, -0.03, 8.81], "O72": [5.58, 7.3, 8.75], "O73": [7.81, 8.03, 4.84], "O74": [7.32, 2.53, 5.41], "O75": [7.0, 8.71, 1.55], "O76": [5.14, 3.16, 1.84], "O77": [10.6, 3.35, 6.96], "O78": [6.58, 9.43, 6.66], "O79": [10.43, 9.32, 10.37], "O80": [1.26, 4.31, 5.27], "O81": [3.6, 2.69, 10.92], "O82": [8.03, 4.54, 6.93], "O83": [9.02, 9.62, 2.91], "O84": [6.49, 1.7, 10.66], "O85": [7.12, 8.82, 10.09], "O86": [5.87, 3.34, 7.69], "O87": [8.47, -0.17, 9.84], "O88": [0.91, 5.44, 2.44], "O89": [8.6, 10.68, 0.28], "O90": [8.11, 2.01, 7.83], "Si91": [10.18, 3.81, 0.02], "Si92": [-0.07, 6.49, 1.67], "Si93": [9.51, 10.56, 10.77], "Si94": [2.67, 4.69, 4.55], "Si95": [1.86, 4.35, 1.74], "Si96": [8.36, 2.63, 4.15], "Si97": [7.03, 5.05, 3.13], "Si98": [7.62, 9.53, 5.4], "Si99": [3.04, 9.82, 10.88], "Si100": [2.33, 9.36, 8.07], "Si101": [9.25, 5.5, 10.38], "Si102": [1.62, 9.0, 1.64], "Si103": [3.32, 7.76, 3.81], "Si104": [7.16, 7.45, 9.27], "Si105": [10.62, 4.28, 5.64], "Si106": [7.31, 3.11, 6.94], "Si107": [6.72, 6.01, -0.08], "Si108": [2.34, 1.04, 9.47], "Si109": [3.94, 2.45, 2.72], "Pt110": [4.78, 0.11, 7.95]}}, "gap_in_hse06_ev": 4.31, "gap_in_r2scan_ev": 3.32, "levels": [{"charges": "+1/0", "above_valence_edge_in_hse06_ev": 0.68, "below_conduction_edge_in_hse06_ev": 3.63, "above_valence_edge_in_r2scan_ev": 0.1, "notes_on_hse06": ["Here a carrier lies mainly on the film's atoms beyond the defect's first neighbours at charge +1, in a trap that the film has anyway or that the defect made."]}, {"charges": "0/−1", "above_valence_edge_in_hse06_ev": 1.14, "below_conduction_edge_in_hse06_ev": 3.17, "above_valence_edge_in_r2scan_ev": 0.56}, {"charges": "−1/−2", "above_valence_edge_in_hse06_ev": 1.89, "below_conduction_edge_in_hse06_ev": 2.42, "above_valence_edge_in_r2scan_ev": 1.29}, {"charges": "−2/−3", "above_valence_edge_in_hse06_ev": 2.76, "below_conduction_edge_in_hse06_ev": 1.55, "above_valence_edge_in_r2scan_ev": 2.07}], "vertical_levels": [{"from_charge": "0", "to_charge": "−1", "above_valence_edge_in_hse06_ev": 2.13, "below_conduction_edge_in_hse06_ev": 2.18}, {"from_charge": "−1", "to_charge": "0", "above_valence_edge_in_hse06_ev": 0.06, "below_conduction_edge_in_hse06_ev": 4.25}, {"from_charge": "−1", "to_charge": "−2", "above_valence_edge_in_hse06_ev": 3.15, "below_conduction_edge_in_hse06_ev": 1.16}, {"from_charge": "−2", "to_charge": "−1", "above_valence_edge_in_hse06_ev": 0.77, "below_conduction_edge_in_hse06_ev": 3.54}, {"from_charge": "−2", "to_charge": "−3", "above_valence_edge_in_hse06_ev": 5.0, "below_conduction_edge_in_hse06_ev": -0.69, "notes_on_hse06": ["Here it lies within the conduction band."]}, {"from_charge": "−3", "to_charge": "−2", "above_valence_edge_in_hse06_ev": 1.57, "below_conduction_edge_in_hse06_ev": 2.74}], "u_by_charge_in_hse06_ev": {"−1": 0.76, "−2": 0.87}, "states_in_hse06": [{"charge": "+1", "unpaired_electrons": 3, "carriers": "some trapped elsewhere in the film", "lowest_of_the_charges_tried_at_fermi_levels": "below 0.68 eV", "formation_energy_in_r2scan_ev": 9.37, "correction_included_in_hse06_ev": 0.27, "bonds_of_the_added_Pt": "O at 1.90, O at 1.95, O at 1.98, O at 1.98, O at 2.14 Å", "atoms_with_most_spin": [{"atom": "Pt110", "spin": 0.85}, {"atom": "N26", "spin": 0.82, "from_the_added_atom_angstrom": 4.2, "bonds": "Si at 1.73, Si at 1.78, Hf at 2.39 Å"}, {"atom": "O62", "spin": 0.7, "from_the_added_atom_angstrom": 1.9, "bonds": "Pt at 1.90, Hf at 2.15 Å"}, {"atom": "O64", "spin": 0.24, "from_the_added_atom_angstrom": 2.1, "bonds": "Si at 1.63, Hf at 2.10, Pt at 2.14 Å"}], "other_minima": [{"uncorrected_energy_over_this_in_hse06_ev": 0.0, "unpaired_electrons": 1}, {"uncorrected_energy_over_this_in_hse06_ev": 0.06, "unpaired_electrons": 1}], "unpaired_electrons_tried_in_either_method": [1, 3, 5], "starts": {"HSE06": 6, "r²SCAN": 31}, "largest_force_ev_per_angstrom": 0.011, "relaxed_positions_of_atoms_that_moved_over_0.15_angstrom": {"Hf1": [4.91, 10.58, 4.37], "Hf6": [8.11, 7.48, 2.93], "Hf8": [6.49, -0.4, 10.77], "Hf9": [1.4, 1.38, 1.02], "Hf15": [10.54, 0.15, 3.13], "Hf18": [8.23, 11.1, 7.89], "N29": [2.36, 8.7, 9.69], "N32": [9.01, 10.14, 6.25], "N35": [4.2, 8.62, 4.74], "O41": [4.59, 1.45, 3.96], "O43": [3.23, 1.46, 1.71], "O44": [7.95, 7.5, 7.92], "O45": [10.6, 0.76, 11.2], "O50": [6.98, 10.65, 4.26], "O52": [0.44, 1.81, 2.67], "O53": [1.93, -0.06, 8.43], "O55": [4.01, 1.46, 8.68], "O57": [6.79, 0.69, 1.0], "O61": [0.46, 0.11, 5.12], "O62": [3.62, 0.27, 6.1], "O64": [3.9, 9.4, 7.75], "O69": [0.91, 10.45, 1.73], "O70": [10.25, 0.53, 8.25], "O71": [6.34, -0.12, 8.78], "O73": [7.72, 8.11, 4.95], "O75": [7.13, 8.68, 1.61], "O78": [5.87, 9.88, 6.24], "O81": [3.45, 2.48, 10.74], "O83": [8.98, 9.6, 3.43], "O87": [8.48, -0.12, 10.21], "O89": [9.16, 10.67, 0.9], "Si93": [9.59, 10.55, 11.06], "Si98": [8.16, 9.69, 4.91], "Si108": [2.55, 1.28, 9.47], "Pt110": [4.91, 0.16, 7.49]}}, {"charge": "0", "unpaired_electrons": 2, "carriers": "on or beside the defect", "lowest_of_the_charges_tried_at_fermi_levels": "above 0.68 eV and below 1.14 eV", "formation_energy_in_r2scan_ev": 9.47, "bonds_of_the_added_Pt": "O at 1.90, O at 1.95, O at 1.98, O at 2.02, O at 2.14 Å", "atoms_with_most_spin": [{"atom": "Pt110", "spin": 0.84}, {"atom": "O62", "spin": 0.71, "from_the_added_atom_angstrom": 1.9, "bonds": "Pt at 1.90, Hf at 2.17 Å"}, {"atom": "O64", "spin": 0.24, "from_the_added_atom_angstrom": 2.1, "bonds": "Si at 1.64, Hf at 2.09, Pt at 2.14 Å"}], "other_minima": [{"uncorrected_energy_over_this_in_hse06_ev": 0.29, "unpaired_electrons": 0}], "unpaired_electrons_tried_in_either_method": [0, 2, 4], "starts": {"HSE06": 2, "r²SCAN": 32}, "largest_force_ev_per_angstrom": 0.031, "relaxed_positions_of_atoms_that_moved_over_0.15_angstrom": {"Hf1": [4.91, 10.61, 4.37], "Hf6": [8.08, 7.51, 2.93], "Hf8": [6.46, -0.39, 10.77], "Hf9": [1.52, 1.35, 0.87], "Hf15": [10.56, 0.21, 3.02], "Hf18": [8.23, 11.1, 7.89], "N32": [8.97, 10.13, 6.25], "N35": [4.22, 8.64, 4.73], "O41": [4.65, 1.51, 4.01], "O43": [3.23, 1.42, 1.84], "O44": [7.97, 7.52, 7.93], "O45": [10.54, 0.82, 11.21], "O50": [6.97, 10.68, 4.25], "O52": [0.5, 1.81, 2.58], "O55": [3.93, 1.45, 8.8], "O57": [6.78, 0.69, 1.0], "O61": [0.41, 0.1, 5.06], "O62": [3.61, 0.33, 6.11], "O64": [3.88, 9.4, 7.7], "O69": [0.94, 10.45, 1.66], "O70": [10.26, 0.52, 8.21], "O71": [6.33, -0.1, 8.78], "O73": [7.67, 8.13, 4.95], "O78": [5.85, 9.95, 6.24], "O83": [8.95, 9.6, 3.42], "O87": [8.47, -0.13, 10.21], "O89": [9.16, 10.69, 0.91], "Si93": [9.59, 10.57, 11.07], "Si98": [8.14, 9.7, 4.89], "Si109": [4.04, 2.38, 2.81], "Pt110": [4.87, 0.2, 7.52]}}, {"charge": "−1", "unpaired_electrons": 1, "carriers": "on or beside the defect", "lowest_of_the_charges_tried_at_fermi_levels": "above 1.14 eV and below 1.89 eV", "formation_energy_in_r2scan_ev": 10.03, "correction_included_in_hse06_ev": 0.0, "bonds_of_the_added_Pt": "O at 1.88, O at 1.95, O at 2.00, O at 2.04 Å", "atoms_with_most_spin": [{"atom": "O62", "spin": 0.52, "from_the_added_atom_angstrom": 1.9, "bonds": "Pt at 1.88, Hf at 2.10 Å"}, {"atom": "Pt110", "spin": 0.4}], "other_minima": [{"uncorrected_energy_over_this_in_hse06_ev": 0.14, "unpaired_electrons": 1}], "unpaired_electrons_tried_in_either_method": [1, 3], "starts": {"HSE06": 2, "r²SCAN": 30}, "largest_force_ev_per_angstrom": 0.041, "relaxed_positions_of_atoms_that_moved_over_0.15_angstrom": {"Hf1": [4.9, 10.65, 4.42], "Hf8": [6.45, -0.4, 10.76], "Hf9": [1.52, 1.34, 0.86], "Hf15": [10.54, 0.21, 3.02], "Hf18": [8.21, 11.12, 7.89], "N29": [2.3, 8.66, 9.65], "N32": [8.96, 10.14, 6.25], "N33": [3.24, 6.61, 7.35], "N35": [4.22, 8.65, 4.73], "O41": [4.69, 1.52, 3.96], "O43": [3.22, 1.44, 1.82], "O44": [7.95, 7.52, 7.93], "O45": [10.54, 0.81, 11.2], "O50": [6.97, 10.72, 4.26], "O52": [0.49, 1.81, 2.57], "O55": [3.95, 1.49, 8.78], "O57": [6.76, 0.7, 1.0], "O61": [0.4, 0.09, 5.06], "O62": [3.69, 0.4, 6.13], "O64": [3.83, 9.19, 7.73], "O67": [4.66, 9.66, 10.92], "O69": [0.92, 10.45, 1.66], "O70": [10.26, 0.51, 8.21], "O71": [6.35, -0.11, 8.8], "O73": [7.65, 8.14, 4.95], "O78": [5.88, 9.94, 6.25], "O79": [10.35, 9.28, 10.53], "O81": [3.58, 2.79, 11.03], "O83": [8.93, 9.61, 3.43], "O87": [8.46, -0.14, 10.21], "O89": [9.15, 10.71, 0.92], "Si93": [9.58, 10.57, 11.07], "Si98": [8.11, 9.72, 4.91], "Pt110": [4.99, 0.32, 7.48]}}, {"charge": "−2", "unpaired_electrons": 0, "carriers": "on or beside the defect", "lowest_of_the_charges_tried_at_fermi_levels": "above 1.89 eV and below 2.76 eV", "formation_energy_in_r2scan_ev": 11.31, "correction_included_in_hse06_ev": 0.25, "bonds_of_the_added_Pt": "O at 1.95, O at 1.99, O at 2.04, O at 2.10, O at 2.43 Å", "other_minima": [{"uncorrected_energy_over_this_in_hse06_ev": 0.67, "unpaired_electrons": 2}], "unpaired_electrons_tried_in_either_method": [0, 2], "starts": {"HSE06": 3, "r²SCAN": 29}, "largest_force_ev_per_angstrom": 0.027, "relaxed_positions_of_atoms_that_moved_over_0.15_angstrom": {"Hf18": [8.04, 11.26, 7.84], "Hf20": [4.85, 7.95, 6.55], "N21": [1.07, 8.68, 6.98], "N32": [8.84, 10.19, 6.25], "N33": [3.25, 6.58, 7.36], "N35": [4.28, 8.66, 4.74], "O41": [4.71, 1.62, 3.87], "O50": [6.79, 10.66, 4.33], "O55": [4.02, 1.41, 8.73], "O61": [0.42, 0.09, 5.17], "O62": [3.73, 0.37, 6.12], "O64": [3.79, 9.22, 7.61], "O71": [6.34, -0.21, 8.99], "O73": [7.64, 8.16, 4.92], "O78": [6.2, 9.68, 6.51], "O79": [10.44, 9.26, 10.51], "O85": [7.15, 8.74, 10.23], "O87": [8.56, -0.21, 9.95], "O90": [8.2, 2.18, 7.93], "Si98": [7.49, 9.69, 5.44], "Si108": [2.48, 1.05, 9.36], "Pt110": [5.13, 0.19, 7.52]}}, {"charge": "−3", "unpaired_electrons": 1, "carriers": "on or beside the defect", "lowest_of_the_charges_tried_at_fermi_levels": "above 2.76 eV", "formation_energy_in_r2scan_ev": 13.38, "correction_included_in_hse06_ev": 0.72, "bonds_of_the_added_Pt": "O at 2.00, O at 2.02, O at 2.15 Å", "atoms_with_most_spin": [{"atom": "Pt110", "spin": 0.73}, {"atom": "O71", "spin": 0.14, "from_the_added_atom_angstrom": 2.1, "bonds": "Hf at 2.00, Hf at 2.03, Pt at 2.15 Å"}], "other_minima": [{"uncorrected_energy_over_this_in_hse06_ev": 0.22, "unpaired_electrons": 1}], "unpaired_electrons_tried_in_either_method": [1, 3], "starts": {"HSE06": 2, "r²SCAN": 15}, "largest_force_ev_per_angstrom": 0.036, "relaxed_positions_of_atoms_that_moved_over_0.15_angstrom": {"Hf1": [5.09, 10.64, 4.33], "Hf2": [4.44, 4.9, 7.15], "Hf3": [8.27, 6.55, 6.26], "Hf7": [7.46, 10.57, 1.99], "Hf8": [6.65, -0.45, 10.72], "Hf18": [7.86, 11.34, 7.54], "N32": [8.91, 10.26, 6.16], "N33": [3.2, 6.61, 7.43], "O42": [7.73, 6.03, 4.21], "O44": [8.14, 7.29, 8.08], "O48": [5.77, 6.07, 6.32], "O50": [7.04, 9.76, 3.96], "O54": [3.64, 4.0, 5.64], "O55": [3.9, 1.51, 8.87], "O62": [6.42, 0.05, 6.11], "O64": [3.89, 9.36, 7.51], "O70": [10.19, 0.65, 8.03], "O71": [6.25, -0.37, 8.76], "O73": [8.76, 8.1, 4.81], "O74": [7.29, 2.69, 5.44], "O75": [7.05, 8.7, 1.39], "O78": [6.81, 8.46, 6.25], "O80": [1.21, 4.46, 5.24], "O81": [3.58, 2.79, 11.09], "O82": [8.13, 4.67, 6.86], "O83": [9.2, 9.7, 2.62], "O86": [5.95, 3.56, 7.78], "O90": [8.19, 2.26, 7.85], "Si98": [7.83, 9.34, 5.34], "Si106": [7.34, 3.31, 6.96], "Pt110": [5.05, 0.77, 7.39]}}]}